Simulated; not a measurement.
{"formula": "MnN2F2", "space_group": "C2/m", "property": "magnetic ground state among collinear orders", "method": {"name": "r²SCAN+rVV10", "program": "dft", "known_error": "On insulators without a U in our tests, it told rightly whether a magnet has a net moment or is an antiferromagnet in 124 of 135, missed measured ordered moments by 0.4 μB on average, and gave an order to 9 of 22 that really have none. Its competing phases and elements may have used any of our builds. Put on one zero, their energies agreed within 0.13 meV per atom in nine of ten, but about one magnetic run in fifty ended in another state."}, "notes": ["The moments are spins alone, and a site's is that within a sphere whose radius is about 0.4 of its atom's shortest bond.", "Without a U, the gap in r²SCAN+rVV10 of a compound with moments on an open d shell can be several times too narrow."], "caution": "Some of these results are doubtful; see the notes after them.", "structure": {"cell": {"a": 5.784, "b": 3.336, "c": 7.535, "beta": 93.8}, "sites": [["Mn", "2a", 0, 0, 0], ["N", "4i", 0.0194, 0, 0.43], ["F", "4i", 0.3229, 0, 0.8776]], "relaxed_in": "r²SCAN+rVV10", "starting_structure": "a calculated one from the Alexandria database"}, "values": {"magnetic_order": "ferromagnetic", "kind_of_order_is_decided_in_this_method": false, "net_moment_μB_per_formula_unit": 5.0, "magnetisation_T": 0.8, "site_moments_μB": {"Mn": 4.27, "F": 0.09}, "list_of_orders": [{"order": "spins opposed in none of the Mn–Mn pairs at 3.34 Å, none at 5.78 Å and all at 7.54 Å", "energy_meV_per_magnetic_atom": 0.0}, {"order": "spins opposed in none of the Mn–Mn pairs at 3.34 Å, none at 5.78 Å and half at 7.54 Å", "energy_meV_per_magnetic_atom": 0.0}, {"order": "parallel spins", "energy_meV_per_magnetic_atom": 0}, {"order": "spins opposed in 1/3 of the Mn–Mn pairs at 3.34 Å, 2/3 at 5.78 Å and all at 7.54 Å", "energy_meV_per_magnetic_atom": 0.8}]}, "ground_state": {"method": "r²SCAN+rVV10", "program": "dft", "energy_above_hull_meV_per_atom": 70}, "notes_on_the_results": {"notes": ["By their coarse meshes of k-points, the list's energies can be several meV off.", "In a separate calculation of its elastic constants at 0 K, a strain lowered the structure's energy, so it came out mechanically unstable. These values are for it undistorted.", "The magnetic order is undecided, since the lowest states are too close to rank with confidence. One of them has opposed spins and no net moment, and the values are for another.", "This is the lowest state found from 13 collinear starts. The list's distances and energies, per Mn, are from rougher runs with fewer k-points, on the structure relaxed from parallel spins. With the full k-points, and relaxed only where that promised a gain, the best other state lies within 0.1 meV per Mn of it. In the rougher runs, an opposed order at +1.6 meV per Mn has a gap in r²SCAN+rVV10 that is 0.27 eV wider than parallel spins'. The list leaves out further states, from +1.6 up."]}}